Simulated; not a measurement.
{"stack_from_the_bottom_up": "Ru(0001) | about 7.5 F atoms per nm² | NiAl(110)", "subject": "The electrical resistance and the adhesion of a join that holds foreign atoms, such as an etch, a precursor or the air leaves, as at the floor of a via in a chip's wiring.", "series": ["Ru(0001) | about 7.5 F atoms per nm² | another conductor (what changes is that conductor, and with it the match of the lattices)", "NiAl(110) | about 7.5 F atoms per nm² | another conductor (what changes is that conductor, and with it the match of the lattices)", "About 7.5 foreign atoms per nm² between Ru(0001) and NiAl(110) (what changes is their element)"], "method": {"structure": "Plane-wave PAW r²SCAN in our DFT code, at 0 K, with a smooth cutoff centred on 570 eV and no spin–orbit coupling. The slab has 147 atoms and 82 Å², with vacuum beyond it and a dipole correction. Its crystals share one plane lattice, at which each bulk was relaxed along the normal. Each lead's outer planes keep that bulk's spacing, and the upper ones move as one block. The rest was relaxed with 10 k-points in the plane and 0.2 eV of Gaussian smearing, without spin.", "search": "The learned potentials PET-MAD-XS and PET-MAD proposed forms, in 2,745 relaxations and short anneals. Those varied each crystal's translation and twin, the foreign atoms' places, those of a compound's unlike atoms, and the number of each lead's atoms at its face (by whole formula units), which come from or go to its bulk. The first, independent searches ended 0.01, 0.27, 0.28 and 0.30 J/m² over PET-MAD's lowest, and others went on from their forms, so a lower one may well exist. r²SCAN relaxed 12 forms, and the lowest that kept both leads' crystals whole is given. The faces, their orientation and the repeat were chosen, and the foreign atoms were kept at the join and from forming a gas's molecules, so their loss wasn't tried.", "resistance": "Landauer transmission at zero bias between two semi-infinite perfect crystals, from plane-wave PAW DFT in our DFT code, in r²SCAN, PBEsol and LAK (the meta-GGA of Lebeda, Aschebrock and Kümmel), all on one structure. The junction's potential comes from a slab of 282 atoms, with about 15 Å or more of each crystal, k-points that span 38 Å or more, a Gaussian smearing of 0.1 eV and no search for lower electronic states. Each crystal's potential comes from a bulk run of its own. The plane waves fade out smoothly around 570 eV in r²SCAN, 510 eV in PBEsol and 570 eV in LAK. The conductance per area, G, is averaged over the electrons' energies at 300 K, with the atoms at rest, and is summed over 58 inequivalent k-points in r²SCAN, on a fixed mesh of 14×8. With G₁ and G₂ the perfect crystals' ballistic conductances, the specific resistance is 1/G − (1/G₁ + 1/G₂)/2, a formula that takes the arriving electrons' directions to be randomised. 1 fΩ m² is 10⁻¹⁵ Ω m².", "adhesion": "The work of separation is the least that was found for a cut at the join, with the foreign atoms free to take any place on either face, so a fast crack may need more. The leads' atoms only relax after each such move, though that can rebuild a face. None comes from or goes to the bulk on parting, so the faces keep any vacancies of the join. The potentials relaxed 766 partings, and r²SCAN their best 6. Those came from two independent searches, whose works differed by 0.04 J/m² (1.9%). They tried other places for the foreign atoms only in cuts that ran among them or within about a plane of the nearest, though then from any depth, and only relaxed the other cuts. Since that had left out the cut between the two conductors, two more searches tried other places there too, in 1,110 partings. r²SCAN relaxed 2 of those, and none was over 0.01 J/m² lower. Each half keeps the stack's plane lattice, and was shaken and relaxed by r²SCAN, with no other search for reconstructions. The energies are single points with 22 k-points and 0.15 eV of smearing, extrapolated to none, each with a search for lower electronic states, which tries other magnetic orders in r²SCAN only. PBEsol and RPBE use r²SCAN's structures, scaled evenly to their own mean volume of the two leads."}, "checks_and_errors": {"resistance": "This method missed its lab check. On sharp joins of 27 pairs of elemental metals, the main method differed from the resistances measured in cold, mostly sputtered multilayers by a factor of 1.8 on average, with 16 too high, and several off by over threefold. A magnet counted by a quarter of the sum of its two spins' resistances. Without the 4 pairs that mix most in those samples the mean factor was 1.6. Where two pairs' measurements differ by over 75%, it ordered them rightly 83% of the time. Through a layer of h-BN it was many orders of magnitude under the one measurement, whose transferred sheet may not have been in clean contact. We found no usable measurement for a conducting liner, a residue or a compound's join. As a second code, SIESTA with TBtrans repeated 88 of our smaller junctions in PBEsol, on the same structures and by the same formula. Of those, 53 had a liner or residue, and 81 were drawn at random. It gave no result on 2 more. It hadn't finished 2 more. Our DFT code's whole resistance differed from SIESTA's by a median 1.9%, and by at most 17%.", "adhesion": "Works of adhesion missed our lab check, on 12 similar pairs, nearly all with Cu. Clean cells at 0 K differed from the measurements, most of which were made hot, by 99% of their size on average (10 too high).", "our_tests_of_these_stacks": "In 12 stacks, longer leads with refined k-points moved the resistance by under 4%, but by 9% through graphene. In eight, denser k-points moved the work by under 1%. The structure is far less sure. Nearly tied forms have differed twofold in resistance. In ten such joins a repeat of 1.6 to 2 times the area, with nearly the same amount, changed the resistance by a median 11% and by up to 33%. It changed the work by a median 11% and by up to 43%, except that the weakest join's doubled. Those changes include any misses of the searches. In 12 drawn at random, a search of twice the effort from another seed ended over 0.01 J/m² lower twice and higher twice, by up to 0.09 J/m² (about 4% of a typical work). ", "limits": "A join with foreign atoms is in the lowest form that was found with the conductors' faces free to rearrange, and not as a process would leave it. Leads of one conductor are aligned or twinned, so their clean join has no ordinary grain boundary and little or no resistance, whereas two conductors' has its own. The repeat is too small for wide islands. Semilocal functionals can make an oxide or a halide conduct too well."}, "layers_in_r²SCAN": {"lower Ru": {"crystal": "hcp", "surface_cells": 13, "principal_strains_in_the_plane_percent": [0.4, -1.1], "strain_along_the_normal_percent": 0.2}, "F": {"atoms": {"F": 6}, "atoms_per_nm2": 7.3, "range_of_their_heights_A": 1.31}, "upper NiAl": {"crystal": "CsCl type", "surface_cells": 7, "principal_strains_in_the_plane_percent": [1.1, -0.4], "strain_along_the_normal_percent": -0.4, "least_angle_between_its_closest_rows_and_those_of_the_crystal_below_deg": 0}, "atoms_added_to_the_lower_and_the_upper_lead's_perfect_face": [0, 6]}, "resistance": {"by_method": {"r²SCAN": {"specific_resistance_fOhm_m2": 2.01, "conductance_per_fOhm_m2": 0.3581, "perfect_crystal's_ballistic_conductance_per_fOhm_m2": {"lower Ru": 1.69, "upper NiAl": 1.03}, "percent_of_channels_reflected": {"lower Ru": 78.8, "upper NiAl": 65.2}, "percent_that_must_reflect_for_want_of_a_channel_at_the_same_wavevector_of_this_cell": {"lower Ru": 39.0, "upper NiAl": 0.0}, "change_in_the_resistance_on_every_other_k_point_percent": 2.1}, "PBEsol": {"specific_resistance_fOhm_m2": 1.99, "conductance_per_fOhm_m2": 0.3611, "perfect_crystal's_ballistic_conductance_per_fOhm_m2": {"lower Ru": 1.68, "upper NiAl": 1.03}, "percent_of_channels_reflected": {"lower Ru": 78.5, "upper NiAl": 65.1}, "percent_that_must_reflect_for_want_of_a_channel_at_the_same_wavevector_of_this_cell": {"lower Ru": 39.0, "upper NiAl": 0.0}, "change_in_the_resistance_on_every_other_k_point_percent": 2.0}, "LAK": {"specific_resistance_fOhm_m2": 2.04, "conductance_per_fOhm_m2": 0.3537, "perfect_crystal's_ballistic_conductance_per_fOhm_m2": {"lower Ru": 1.7, "upper NiAl": 1.02}, "percent_of_channels_reflected": {"lower Ru": 79.2, "upper NiAl": 65.4}, "percent_that_must_reflect_for_want_of_a_channel_at_the_same_wavevector_of_this_cell": {"lower Ru": 40.0, "upper NiAl": 0.0}, "change_in_the_resistance_on_every_other_k_point_percent": 1.6}}, "range_across_methods_as_percent_of_their_mean": 2.7, "what_it_adds_to_a_via_of_10_by_10_nm_in_r²SCAN_ohm": 20.1}, "adhesion": {"the weakest cut": {"work_of_separation_J_m2": {"r²SCAN": 2.21, "PBEsol": 2.21, "RPBE": 1.56}, "F_atoms_on_each_half": {"lower": 5, "upper": 1}, "outer_layers_of_each_relaxed_half_ending_at_its_face": {"lower": "13 Ru / 6 Al + 6 Ni / 5 F", "upper": "7 Al + 7 Ni / 4 Al + 4 Ni / 1 F"}, "work_functions_of_the_parted_faces_in_r²SCAN_eV": {"lower half": 4.83, "upper half": 5.06}}}, "other_low_forms": [{"r²SCAN_energy_over_the_given_form_J_m2": 0.061, "r²SCAN_specific_resistance_fOhm_m2": 2.04}, {"r²SCAN_energy_over_the_given_form_J_m2": 0.133, "r²SCAN_specific_resistance_fOhm_m2": 1.93}], "with_copper_for_comparison": {"Cu(111) | about 7.5 F atoms per nm² | Cu(111)": {"specific_resistance_fOhm_m2": {"r²SCAN": 1.11, "PBEsol": 1.05, "LAK": 1.14}, "work_of_separation_J_m2": {"r²SCAN": 1.47, "PBEsol": 1.47, "RPBE": 0.62}, "notes": ["On parting, 1 Cu of the leads moved by over 1 Å (up to 2.7), and the work includes whatever that rebuilding gains."]}}, "bonds_and_charges_in_r²SCAN": {"F": {"its_atoms": {"F": {"atoms": 6, "mean_bader_charge_e": -0.97}}, "their_neighbours": {"F-F": {"shortest_A": 2.35}, "F-Al": {"shortest_A": 1.77, "within_2.14_A": {"for_each_atom": 2.2, "mean_A": 1.83}}, "F-Ni": {"shortest_A": 2.87}, "F-Ru": {"shortest_A": 3.16}}, "the_leads'_atoms_within_its_range_of_heights": {"Ni": {"atoms": 4, "mean_bader_charge_e": -1.24}, "Al": {"atoms": 5, "mean_bader_charge_e": 2.02}}, "the_leads'_atoms_that_it_touches_beyond_that_range": {"Al": {"atoms": 5, "mean_bader_charge_e": 2.04}}}, "the leads' deeper relaxed planes": {"lower Ru": {"Ru": {"atoms": 26, "mean_bader_charge_e": 0.01}}, "upper NiAl": {"Ni": {"atoms": 14, "mean_bader_charge_e": -1.9}, "Al": {"atoms": 13, "mean_bader_charge_e": 1.86}}}, "net_bader_charge_e_per_nm2": {"F": -7.1}}, "notes": ["From the bottom up, the repeat's layers of atoms around the F are 13 Ru / 6 Ni + 5 Al / 5 F (over 0.6 Å) / 5 Al + 4 Ni + 1 F / 7 Al + 7 Ni / 7 Al + 7 Ni, with 2.1, 1.2, 0.9, 2.1 and 2.0 Å between their mean heights. The plane there that the fewest bonds between the leads' atoms cross has 54% as many as in the lower crystal, counting a bond as fading from 2.72 to 3.03 Å.", "On parting, 2 Al of the leads moved by over 1 Å (up to 2.3), and the work includes whatever that rebuilding gains.", "r²SCAN found moments of up to 0.3 μB in the lower half, counting the slab's far faces. The other methods' single points lost them, so those moments may be an artefact of r²SCAN."], "structure": {"about": "The relaxed slab. Its first 26 atoms and its next 28 are perfect crystal, which the lower and the upper lead continue.", "cell_A": [[7.0849, 0.0, 0.0], [2.4468, 11.5407, 0.0], [0.0, 0.0, 35.0]], "atoms_A": [["Ru", 0.003, 0.0, 8.635], ["Ru", 6.562, 2.663, 8.635], ["Ru", 6.037, 5.327, 8.635], ["Ru", 5.512, 7.99, 8.635], ["Ru", 4.986, 10.653, 8.635], ["Ru", 2.014, 1.776, 8.635], ["Ru", 1.489, 4.439, 8.635], ["Ru", 8.048, 7.102, 8.635], ["Ru", 7.523, 9.765, 8.635], ["Ru", 4.551, 0.888, 8.635], ["Ru", 4.026, 3.551, 8.635], ["Ru", 3.5, 6.214, 8.635], ["Ru", 2.975, 8.878, 8.635], ["Ru", 3.465, 10.357, 6.5], ["Ru", 0.493, 1.479, 6.5], ["Ru", 7.052, 4.143, 6.5], ["Ru", 6.527, 6.806, 6.5], ["Ru", 6.002, 9.469, 6.5], ["Ru", 3.029, 0.592, 6.5], ["Ru", 2.504, 3.255, 6.5], ["Ru", 1.979, 5.918, 6.5], ["Ru", 8.538, 8.581, 6.5], ["Ru", 8.013, 11.245, 6.5], ["Ru", 5.041, 2.367, 6.5], ["Ru", 4.515, 5.03, 6.5], ["Ru", 3.99, 7.694, 6.5], ["Ni", 6.243, 5.508, 25.314], ["Ni", 1.496, 2.211, 25.314], ["Ni", 6.28, 10.454, 25.314], ["Ni", 1.532, 7.157, 25.314], ["Ni", 3.869, 3.86, 25.314], ["Ni", 6.207, 0.562, 25.314], ["Ni", 3.906, 8.806, 25.314], ["Al", 6.225, 3.035, 25.314], ["Al", 3.924, 11.279, 25.314], ["Al", 6.261, 7.981, 25.314], ["Al", 1.514, 4.684, 25.314], ["Al", 3.851, 1.387, 25.314], ["Al", 8.635, 9.63, 25.314], ["Al", 3.888, 6.333, 25.314], ["Ni", 7.412, 3.86, 27.331], ["Ni", 2.664, 0.562, 27.331], ["Ni", 7.448, 8.806, 27.331], ["Ni", 2.701, 5.508, 27.331], ["Ni", 5.038, 2.211, 27.331], ["Ni", 2.737, 10.454, 27.331], ["Ni", 5.075, 7.157, 27.331], ["Al", 0.309, 1.387, 27.331], ["Al", 5.093, 9.63, 27.331], ["Al", 7.43, 6.333, 27.331], ["Al", 2.682, 3.035, 27.331], ["Al", 7.467, 11.279, 27.331], ["Al", 2.719, 7.981, 27.331], ["Al", 5.056, 4.684, 27.331], ["Ru", 3.397, 10.36, 15.062], ["Ru", 0.509, 1.539, 14.976], ["Ru", 7.092, 4.169, 14.982], ["Ru", 6.434, 6.798, 14.979], ["Ru", 5.975, 9.464, 15.002], ["Ru", 3.014, 0.618, 15.021], ["Ru", 2.509, 3.254, 15.039], ["Ru", 2.056, 5.872, 14.996], ["Ru", 8.51, 8.553, 15.022], ["Ru", 7.96, 11.262, 15.042], ["Ru", 5.03, 2.351, 15.011], ["Ru", 4.571, 5.005, 15.002], ["Ru", 3.997, 7.722, 14.977], ["Ru", 7.073, 0.005, 12.917], ["Ru", 6.565, 2.673, 12.922], ["Ru", 6.045, 5.321, 12.885], ["Ru", 5.504, 8.01, 12.918], ["Ru", 4.966, 10.656, 12.959], ["Ru", 2.017, 1.791, 12.896], ["Ru", 1.505, 4.426, 12.876], ["Ru", 8.042, 7.087, 12.913], ["Ru", 7.505, 9.773, 12.938], ["Ru", 4.545, 0.883, 12.921], ["Ru", 4.023, 3.548, 12.9], ["Ru", 3.52, 6.224, 12.911], ["Ru", 2.97, 8.882, 12.923], ["Ru", 3.458, 10.363, 10.783], ["Ru", 0.49, 1.479, 10.77], ["Ru", 7.057, 4.143, 10.756], ["Ru", 6.522, 6.814, 10.768], ["Ru", 5.997, 9.477, 10.778], ["Ru", 3.028, 0.59, 10.775], ["Ru", 2.506, 3.256, 10.764], ["Ru", 1.984, 5.922, 10.77], ["Ru", 8.534, 8.585, 10.784], ["Ru", 8.009, 11.249, 10.787], ["Ru", 5.042, 2.365, 10.77], ["Ru", 4.517, 5.028, 10.768], ["Ru", 3.987, 7.701, 10.772], ["Ni", 5.094, 2.214, 19.212], ["Ni", 6.121, 5.197, 17.146], ["Ni", 4.931, 4.64, 19.271], ["Ni", 2.794, 0.894, 19.264], ["Ni", 4.324, 1.012, 17.151], ["Ni", 1.519, 4.43, 17.121], ["Ni", 6.853, 0.473, 17.056], ["Al", 6.471, 2.836, 17.154], ["Al", 4.603, 11.168, 17.193], ["Al", 2.709, 3.374, 19.146], ["Al", 7.391, 11.348, 19.204], ["Al", 3.661, 5.749, 17.213], ["Al", 0.384, 1.294, 19.209], ["Al", 6.817, 6.172, 19.206], ["Ni", 3.874, 8.759, 21.476], ["Ni", 6.27, 5.511, 21.366], ["Ni", 1.504, 2.264, 21.184], ["Ni", 6.314, 10.522, 21.343], ["Ni", 8.58, 7.172, 21.465], ["Ni", 3.834, 3.86, 21.322], ["Ni", 6.204, 0.515, 21.208], ["Al", 3.885, 6.301, 21.211], ["Al", 6.188, 3.047, 21.224], ["Al", 3.98, 11.237, 21.162], ["Al", 6.234, 8.028, 21.307], ["Al", 1.494, 4.731, 21.225], ["Al", 3.866, 1.428, 21.292], ["Al", 8.66, 9.621, 21.308], ["Ni", 5.055, 7.152, 23.306], ["Ni", 7.396, 3.844, 23.268], ["Ni", 2.664, 0.566, 23.293], ["Ni", 7.44, 8.824, 23.321], ["Ni", 2.692, 5.496, 23.293], ["Ni", 5.049, 2.213, 23.293], ["Ni", 2.773, 10.466, 23.287], ["Al", 5.042, 4.676, 23.309], ["Al", 0.319, 1.387, 23.241], ["Al", 5.108, 9.656, 23.323], ["Al", 7.413, 6.321, 23.338], ["Al", 2.664, 3.03, 23.287], ["Al", 7.486, 11.298, 23.305], ["Al", 2.7, 7.967, 23.369], ["F", 7.413, 9.762, 18.353], ["F", 8.192, 7.233, 18.617], ["F", 5.944, 7.864, 19.298], ["F", 2.623, 9.307, 18.575], ["F", 3.743, 7.257, 18.144], ["Ni", 7.334, 3.804, 19.246], ["Al", 4.148, 8.613, 19.222], ["Al", 8.734, 9.753, 17.116], ["Ni", 1.873, 1.989, 17.193], ["Al", 7.979, 6.874, 16.874], ["Ni", 4.036, 3.454, 17.151], ["F", 4.943, 9.599, 17.988]]}, "run_times": ["r²SCAN relaxation of a bulk crystal, in our DFT code (2 atoms): 9 s on 8 vCPUs (AMD EPYC).", "r²SCAN relaxation of a bulk crystal, in our DFT code (2 atoms): 9 s on 16 vCPUs (AMD EPYC).", "r²SCAN relaxation of the bulk crystals on their common plane lattice, in our DFT code (2 atoms): 74 s on 16 vCPUs (AMD EPYC).", "search for the stack's forms with the learned potentials PET-MAD-XS and PET-MAD, 7 runs (145 to 147 atoms): 2,474 to 6,755 s each on 16 vCPUs (AMD EPYC, Intel Xeon).", "r²SCAN relaxation of the stack, in our DFT code, 12 runs (145 to 150 atoms): 220 to 1,344 s each on 32 vCPUs (AMD EPYC, Intel Xeon).", "r²SCAN single point of a strained bulk crystal, in our DFT code, 2 runs (2 atoms): 79 to 116 s each on 16 vCPUs (AMD EPYC, Intel Xeon).", "r²SCAN single point, in our DFT code, 4 runs (82 to 147 atoms): 96 to 127 s each on one H100.", "search for the weakest cut with the learned potentials PET-MAD-XS and PET-MAD, 4 runs (147 atoms): 353 to 743 s each on 16 vCPUs (AMD EPYC, Intel Xeon).", "r²SCAN relaxation of one of the parted halves, in our DFT code, 16 runs (56 to 91 atoms): 76 to 652 s each on 16 vCPUs (AMD EPYC, Intel Xeon).", "r²SCAN single point, in our DFT code, in which at least one calculation stopped for want of memory: 803 s on 16 vCPUs (AMD EPYC).", "PBEsol relaxation of a bulk crystal, in our DFT code (2 atoms): 10 s on 8 vCPUs (AMD EPYC).", "PBEsol relaxation of a bulk crystal, in our DFT code (2 atoms): 12 s on 16 vCPUs (AMD EPYC).", "PBEsol single point, in our DFT code, 2 runs (82 to 147 atoms): 28 to 45 s each on one H100.", "RPBE relaxation of a bulk crystal, in our DFT code (2 atoms): 11 s on 8 vCPUs (AMD EPYC).", "RPBE relaxation of a bulk crystal, in our DFT code (2 atoms): 18 s on 16 vCPUs (AMD EPYC).", "RPBE single point, in our DFT code, 2 runs (82 to 147 atoms): 24 to 59 s each on one H100.", "r²SCAN single point, in our DFT code (65 atoms): 1,539 s on 16 vCPUs (Intel Xeon).", "PBEsol single point, in our DFT code (65 atoms): 370 s on 16 vCPUs (Intel Xeon).", "RPBE single point, in our DFT code (65 atoms): 993 s on 16 vCPUs (Intel Xeon).", "r²SCAN transmission in our DFT code, 3 runs (282 atoms): 179 to 209 s each on one H100.", "PBEsol transmission in our DFT code (282 atoms): 138 s on one H100.", "LAK transmission in our DFT code (282 atoms): 186 s on one H100."]}